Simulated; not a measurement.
{"material": "amorphous Sc₀.₉Lu₀.₁O₁.₅ on GaN", "family": "amorphous insulators on GaN and silicon carbide", "design": {"channel": "GaN", "host": "Sc", "guest": "Lu", "share": 0.1, "nitrogen": 0}, "what": "one periodic stack of amorphous Sc₀.₉Lu₀.₁O₁.₅ and GaN(0001), with two interfaces", "formula": "Ga120Lu4Sc40H18N120O75", "method": "Quenched from the melt with the learned potential PET-MAD, and partly relaxed in r²SCAN with the channel's inner planes held. The barriers use this stack's line-up, HSE06 edges for the channel, and dielectric-dependent PBE0 edges for the vibrating glass. The channel is two mirrored halves, whose backs are capped with hydrogen and face each other across a gap.", "check_against_measurements": {"summary": "Barriers for holes were compared with 18 photoemission values from three groups, mostly of simple oxides on GaN. A change of insulator within one group's values was 0.63 eV off, against 1.03 eV for predicting no change, but among the metal oxides alone it was hardly better than predicting no change. Barriers for electrons failed the same check (1.6 eV off, no better than no change), and oxynitrides, the interface's own dipole and the other properties are unchecked.", "properties": {"barrier for holes": {"bar": "missed, with an error in a change of 0.63 eV, where 0.5 was allowed and predicting no change gives 1.03", "least_change_taken_as_resolved": "0.65 eV"}}, "failed": {"barrier for electrons": "an error in a change of 1.63 eV, against a bar of 0.50 and 1.60 for predicting no change"}}, "known_limit": "Against 12 measured cases on GaN and SiC, ten of this method's conduction edges were within about 0.8 eV, as often high as low. MgO's was about 3 eV too low, and that of an oxide of Al and Ti 1.5 eV too high. So a change in the barrier for electrons between insulators was no better than predicting none.", "caveats": ["By our own rule, a cell is partly crystallised if its cations' strongest Bragg peak is over half a perfect crystal's. Glassy ones have 0.15 to 0.4 of it, and some lie between.", "The hybrid's gaps of these glasses can miss those of real films by about 2 eV either way. Silica's is 9.9 eV against a measured 8.9 (Afanas'ev and Stesmans, 2000), and MgO's barriers on GaN are 2.3 eV for holes and 0.1 for electrons, against a measured 1.2 and 2.8 (Supardan and colleagues, 2019)."], "quench_ps": 13.8, "partly_crystallised": false, "strongest_bragg_peak_of_the_cations": 0.41, "barriers_ev": {"electrons": 1.701, "holes": 1.039}, "r2scan_gap_at_one_k_point_ev": 2.146, "largest_force_left_ev_angstrom": 0.066, "structure_from_learned_potential": {"lattice_angstrom": [[9.567, 5.524, 0.0], [-9.567, 5.524, 0.0], [0.0, 0.0, 44.406]], "sites_fractional": [["Ga", 0.9983, 0.4934, 0.6309], ["Ga", 0.1676, 0.8304, 0.6304], ["Ga", 0.9982, 0.9945, 0.6314], ["Ga", 0.1643, 0.3278, 0.6315], ["Ga", 0.3333, 0.6607, 0.6303], ["Ga", 0.3337, 0.1617, 0.632], ["Ga", 0.4989, 0.4951, 0.6319], ["Ga", 0.6664, 0.8272, 0.6319], ["Ga", 0.4991, 0.9955, 0.6311], ["Ga", 0.6662, 0.3282, 0.6315], ["Ga", 0.8321, 0.6613, 0.6308], ["Ga", 0.8326, 0.1612, 0.6323], ["N", 0.1659, 0.6616, 0.6171], ["N", 0.3339, 0.9961, 0.6166], ["N", 0.1656, 0.1619, 0.6176], ["N", 0.3314, 0.4935, 0.617], ["N", 0.5004, 0.8289, 0.6174], ["N", 0.4996, 0.3292, 0.6178], ["N", 0.6657, 0.6619, 0.6171], ["N", 0.8317, 0.9951, 0.6176], ["N", 0.6667, 0.1613, 0.6172], ["N", 0.833, 0.4957, 0.6169], ["N", 0.9992, 0.8289, 0.6172], ["N", 0.9978, 0.327, 0.6172], ["Ga", 0.1666, 0.666, 0.5731], ["Ga", 0.3337, 0.9999, 0.5731], ["Ga", 0.1667, 0.1661, 0.5735], ["Ga", 0.3331, 0.4989, 0.5732], ["Ga", 0.5005, 0.8331, 0.5733], ["Ga", 0.5, 0.3328, 0.5736], ["Ga", 0.6664, 0.6661, 0.5733], ["Ga", 0.8331, 0.9995, 0.5735], ["Ga", 0.667, 0.1661, 0.5734], ["Ga", 0.8333, 0.4995, 0.5731], ["Ga", 0.9998, 0.8329, 0.5732], ["Ga", 0.9996, 0.3323, 0.5733], ["N", 0.0, 0.5, 0.5589], ["N", 0.1667, 0.8333, 0.5589], ["N", 0.0, 0.0, 0.5589], ["N", 0.1667, 0.3333, 0.5589], ["N", 0.3333, 0.6667, 0.5589], ["N", 0.3333, 0.1667, 0.5589], ["N", 0.5, 0.5, 0.5589], ["N", 0.6667, 0.8333, 0.5589], ["N", 0.5, 0.0, 0.5589], ["N", 0.6667, 0.3333, 0.5589], ["N", 0.8333, 0.6667, 0.5589], ["N", 0.8333, 0.1667, 0.5589], ["Ga", 0.0, 0.5, 0.5149], ["Ga", 0.1667, 0.8333, 0.5149], ["Ga", 0.0, 0.0, 0.5149], ["Ga", 0.1667, 0.3333, 0.5149], ["Ga", 0.3333, 0.6667, 0.5149], ["Ga", 0.3333, 0.1667, 0.5149], ["Ga", 0.5, 0.5, 0.5149], ["Ga", 0.6667, 0.8333, 0.5149], ["Ga", 0.5, 0.0, 0.5149], ["Ga", 0.6667, 0.3333, 0.5149], ["Ga", 0.8333, 0.6667, 0.5149], ["Ga", 0.8333, 0.1667, 0.5149], ["N", 0.1667, 0.6667, 0.5004], ["N", 0.3333, 1.0, 0.5004], ["N", 0.1667, 0.1667, 0.5004], ["N", 0.3333, 0.5, 0.5004], ["N", 0.5, 0.8333, 0.5004], ["N", 0.5, 0.3333, 0.5004], ["N", 0.6667, 0.6667, 0.5004], ["N", 0.8333, 1.0, 0.5004], ["N", 0.6667, 0.1667, 0.5004], ["N", 0.8333, 0.5, 0.5004], ["N", 0.0, 0.8333, 0.5004], ["N", 1.0, 0.3333, 0.5004], ["Ga", 0.1667, 0.6667, 0.4564], ["Ga", 0.3333, 1.0, 0.4564], ["Ga", 0.1667, 0.1667, 0.4564], ["Ga", 0.3333, 0.5, 0.4564], ["Ga", 0.5, 0.8333, 0.4564], ["Ga", 0.5, 0.3333, 0.4564], ["Ga", 0.6667, 0.6667, 0.4564], ["Ga", 0.8333, 1.0, 0.4564], ["Ga", 0.6667, 0.1667, 0.4564], ["Ga", 0.8333, 0.5, 0.4564], ["Ga", 0.0, 0.8333, 0.4564], ["Ga", 1.0, 0.3333, 0.4564], ["N", 0.0, 0.5, 0.442], ["N", 0.1667, 0.8333, 0.442], ["N", 0.0, 0.0, 0.442], ["N", 0.1667, 0.3333, 0.442], ["N", 0.3333, 0.6667, 0.442], ["N", 0.3333, 0.1667, 0.442], ["N", 0.5, 0.5, 0.442], ["N", 0.6667, 0.8333, 0.442], ["N", 0.5, 0.0, 0.442], ["N", 0.6667, 0.3333, 0.442], ["N", 0.8333, 0.6667, 0.442], ["N", 0.8333, 0.1667, 0.442], ["Ga", 0.0, 0.5, 0.3979], ["Ga", 0.1667, 0.8333, 0.3979], ["Ga", 0.0, 0.0, 0.3979], ["Ga", 0.1667, 0.3333, 0.3979], ["Ga", 0.3333, 0.6667, 0.3979], ["Ga", 0.3333, 0.1667, 0.3979], ["Ga", 0.5, 0.5, 0.3979], ["Ga", 0.6667, 0.8333, 0.3979], ["Ga", 0.5, 0.0, 0.3979], ["Ga", 0.6667, 0.3333, 0.3979], ["Ga", 0.8333, 0.6667, 0.3979], ["Ga", 0.8333, 0.1667, 0.3979], ["N", 0.1667, 0.6667, 0.3835], ["N", 0.3333, 1.0, 0.3835], ["N", 0.1667, 0.1667, 0.3835], ["N", 0.3333, 0.5, 0.3835], ["N", 0.5, 0.8333, 0.3835], ["N", 0.5, 0.3333, 0.3835], ["N", 0.6667, 0.6667, 0.3835], ["N", 0.8333, 1.0, 0.3835], ["N", 0.6667, 0.1667, 0.3835], ["N", 0.8333, 0.5, 0.3835], ["N", 0.0, 0.8333, 0.3835], ["N", 1.0, 0.3333, 0.3835], ["H", 0.3333, 1.0, 0.3605], ["H", 0.1667, 0.1667, 0.3605], ["H", 0.3333, 0.5, 0.3605], ["H", 0.5, 0.8333, 0.3605], ["H", 0.6667, 0.6667, 0.3605], ["H", 0.6667, 0.1667, 0.3605], ["H", 0.8333, 0.5, 0.3605], ["H", 0.0, 0.8333, 0.3605], ["H", 1.0, 0.3333, 0.3605], ["Ga", 0.9993, 0.506, 0.0009], ["Ga", 0.1652, 0.8368, 0.9991], ["Ga", 0.0003, 0.0018, 0.9997], ["Ga", 0.1658, 0.3357, 0.9998], ["Ga", 0.3324, 0.6701, 0.9995], ["Ga", 0.3325, 0.1686, 0.9993], ["Ga", 0.4965, 0.5005, 0.9996], ["Ga", 0.6645, 0.8348, 0.0012], ["Ga", 0.5002, 0.002, 0.9979], ["Ga", 0.6633, 0.334, 0.0004], ["Ga", 0.8307, 0.6689, 0.9992], ["Ga", 0.8321, 0.1693, 0.9999], ["N", 0.1659, 0.671, 0.0144], ["N", 0.3332, 0.0023, 0.0134], ["N", 0.1664, 0.1689, 0.014], ["N", 0.3321, 0.5034, 0.0143], ["N", 0.498, 0.836, 0.0141], ["N", 0.4973, 0.3344, 0.0142], ["N", 0.6638, 0.6664, 0.0144], ["N", 0.834, 0.0033, 0.0142], ["N", 0.6647, 0.1668, 0.0143], ["N", 0.8305, 0.5019, 0.0142], ["N", 0.9976, 0.8345, 0.0142], ["N", 0.9992, 0.3371, 0.0139], ["Ga", 0.1669, 0.6676, 0.0584], ["Ga", 0.3337, 0.0003, 0.0578], ["Ga", 0.1669, 0.1669, 0.0582], ["Ga", 0.3335, 0.5007, 0.0582], ["Ga", 0.4994, 0.8339, 0.0582], ["Ga", 0.4994, 0.3334, 0.0583], ["Ga", 0.6665, 0.6663, 0.0583], ["Ga", 0.8338, 0.0007, 0.0583], ["Ga", 0.6661, 0.1662, 0.0582], ["Ga", 0.8329, 0.5005, 0.0583], ["Ga", 0.9998, 0.8333, 0.0582], ["Ga", 0.0001, 0.3338, 0.0583], ["N", 0.0, 0.5, 0.0729], ["N", 0.1667, 0.8333, 0.0729], ["N", 0.0, 0.0, 0.0729], ["N", 0.1667, 0.3333, 0.0729], ["N", 0.3333, 0.6667, 0.0729], ["N", 0.3333, 0.1667, 0.0729], ["N", 0.5, 0.5, 0.0729], ["N", 0.6667, 0.8333, 0.0729], ["N", 0.5, 0.0, 0.0729], ["N", 0.6667, 0.3333, 0.0729], ["N", 0.8333, 0.6667, 0.0729], ["N", 0.8333, 0.1667, 0.0729], ["Ga", 0.0, 0.5, 0.117], ["Ga", 0.1667, 0.8333, 0.117], ["Ga", 0.0, 0.0, 0.117], ["Ga", 0.1667, 0.3333, 0.117], ["Ga", 0.3333, 0.6667, 0.117], ["Ga", 0.3333, 0.1667, 0.117], ["Ga", 0.5, 0.5, 0.117], ["Ga", 0.6667, 0.8333, 0.117], ["Ga", 0.5, 0.0, 0.117], ["Ga", 0.6667, 0.3333, 0.117], ["Ga", 0.8333, 0.6667, 0.117], ["Ga", 0.8333, 0.1667, 0.117], ["N", 0.1667, 0.6667, 0.1314], ["N", 0.3333, 1.0, 0.1314], ["N", 0.1667, 0.1667, 0.1314], ["N", 0.3333, 0.5, 0.1314], ["N", 0.5, 0.8333, 0.1314], ["N", 0.5, 0.3333, 0.1314], ["N", 0.6667, 0.6667, 0.1314], ["N", 0.8333, 1.0, 0.1314], ["N", 0.6667, 0.1667, 0.1314], ["N", 0.8333, 0.5, 0.1314], ["N", 0.0, 0.8333, 0.1314], ["N", 1.0, 0.3333, 0.1314], ["Ga", 0.1667, 0.6667, 0.1755], ["Ga", 0.3333, 1.0, 0.1755], ["Ga", 0.1667, 0.1667, 0.1755], ["Ga", 0.3333, 0.5, 0.1755], ["Ga", 0.5, 0.8333, 0.1755], ["Ga", 0.5, 0.3333, 0.1755], ["Ga", 0.6667, 0.6667, 0.1755], ["Ga", 0.8333, 1.0, 0.1755], ["Ga", 0.6667, 0.1667, 0.1755], ["Ga", 0.8333, 0.5, 0.1755], ["Ga", 0.0, 0.8333, 0.1755], ["Ga", 1.0, 0.3333, 0.1755], ["N", 0.0, 0.5, 0.1899], ["N", 0.1667, 0.8333, 0.1899], ["N", 0.0, 0.0, 0.1899], ["N", 0.1667, 0.3333, 0.1899], ["N", 0.3333, 0.6667, 0.1899], ["N", 0.3333, 0.1667, 0.1899], ["N", 0.5, 0.5, 0.1899], ["N", 0.6667, 0.8333, 0.1899], ["N", 0.5, 0.0, 0.1899], ["N", 0.6667, 0.3333, 0.1899], ["N", 0.8333, 0.6667, 0.1899], ["N", 0.8333, 0.1667, 0.1899], ["Ga", 0.0, 0.5, 0.2339], ["Ga", 0.1667, 0.8333, 0.2339], ["Ga", 0.0, 0.0, 0.2339], ["Ga", 0.1667, 0.3333, 0.2339], ["Ga", 0.3333, 0.6667, 0.2339], ["Ga", 0.3333, 0.1667, 0.2339], ["Ga", 0.5, 0.5, 0.2339], ["Ga", 0.6667, 0.8333, 0.2339], ["Ga", 0.5, 0.0, 0.2339], ["Ga", 0.6667, 0.3333, 0.2339], ["Ga", 0.8333, 0.6667, 0.2339], ["Ga", 0.8333, 0.1667, 0.2339], ["N", 0.1667, 0.6667, 0.2484], ["N", 0.3333, 1.0, 0.2484], ["N", 0.1667, 0.1667, 0.2484], ["N", 0.3333, 0.5, 0.2484], ["N", 0.5, 0.8333, 0.2484], ["N", 0.5, 0.3333, 0.2484], ["N", 0.6667, 0.6667, 0.2484], ["N", 0.8333, 1.0, 0.2484], ["N", 0.6667, 0.1667, 0.2484], ["N", 0.8333, 0.5, 0.2484], ["N", 0.0, 0.8333, 0.2484], ["N", 1.0, 0.3333, 0.2484], ["H", 0.3333, 1.0, 0.2713], ["H", 0.1667, 0.1667, 0.2713], ["H", 0.3333, 0.5, 0.2713], ["H", 0.5, 0.8333, 0.2713], ["H", 0.6667, 0.6667, 0.2713], ["H", 0.6667, 0.1667, 0.2713], ["H", 0.8333, 0.5, 0.2713], ["H", 0.0, 0.8333, 0.2713], ["H", 1.0, 0.3333, 0.2713], ["O", 0.4994, 0.9928, 0.6732], ["Sc", 0.6625, 0.4214, 0.8823], ["O", 0.1601, 0.497, 0.7215], ["Sc", 0.6593, 0.6377, 0.7004], ["O", 0.6944, 0.2556, 0.9023], ["O", 0.549, 0.8471, 0.786], ["Sc", 0.8253, 0.9792, 0.7016], ["Sc", 0.8314, 0.3376, 0.9386], ["O", 0.0017, 0.486, 0.6729], ["Sc", 0.9964, 0.3177, 0.7032], ["Sc", 0.22, 0.4254, 0.8163], ["O", 0.8254, 0.6691, 0.9572], ["Sc", 0.9932, 0.684, 0.9328], ["Sc", 0.6527, 0.3263, 0.7584], ["O", 0.9963, 0.5155, 0.958], ["O", 0.3677, 0.4041, 0.8461], ["O", 0.4883, 0.298, 0.7797], ["Sc", 0.837, 0.0004, 0.9388], ["Sc", 0.3891, 0.7786, 0.8221], ["Sc", 0.085, 0.5546, 0.8721], ["O", 0.3198, 0.14, 0.6729], ["O", 0.9772, 0.4225, 0.7922], ["O", 0.1627, 0.9855, 0.7184], ["Lu", 0.1553, 0.9149, 0.8029], ["O", 0.259, 0.5865, 0.8484], ["Sc", 0.8476, 0.2444, 0.8768], ["O", 0.3901, 0.9243, 0.8501], ["O", 0.3748, 0.9514, 0.7935], ["O", 0.6661, 0.8208, 0.6742], ["Sc", 0.2098, 0.8805, 0.874], ["O", 0.6853, 0.3222, 0.6723], ["Sc", 0.0155, 0.0805, 0.8682], ["O", 0.4684, 0.3047, 0.9036], ["Sc", 0.4725, 0.6537, 0.7689], ["O", 0.8342, 0.8106, 0.7232], ["O", 0.9226, 0.8725, 0.788], ["O", 0.0077, 0.6537, 0.7204], ["O", 0.7018, 0.5124, 0.7267], ["O", 0.6562, 0.9823, 0.722], ["O", 0.3029, 0.3179, 0.7236], ["O", 0.1592, 0.3215, 0.6738], ["O", 0.029, 0.7068, 0.782], ["O", 0.3323, 0.1735, 0.9564], ["O", 0.6601, 0.3177, 0.9589], ["Sc", 0.5017, 0.1698, 0.9319], ["Sc", 0.6759, 0.9068, 0.8753], ["Sc", 0.4332, 0.5967, 0.8753], ["O", 0.9975, 0.3966, 0.9052], ["Sc", 0.6569, 0.6682, 0.9372], ["O", 0.6086, 0.5832, 0.8921], ["Sc", 0.1683, 0.5023, 0.9354], ["O", 0.1864, 0.0771, 0.7754], ["Lu", 0.5653, 0.4642, 0.813], ["O", 0.0821, 0.7169, 0.8456], ["O", 0.5576, 0.7613, 0.8413], ["O", 0.1801, 0.3522, 0.9583], ["O", 0.3013, 0.4831, 0.9072], ["O", 0.3905, 0.4678, 0.7892], ["O", 0.7541, 0.4956, 0.7849], ["O", 0.4928, 0.6516, 0.7229], ["Sc", 0.5336, 0.1041, 0.8285], ["Sc", 0.0036, 0.8226, 0.6987], ["O", 0.4969, 0.7963, 0.8993], ["O", 0.1777, 0.6952, 0.9057], ["Sc", 0.7399, 0.8596, 0.8081], ["O", 0.9921, 0.1407, 0.7237], ["O", 0.6566, 0.6723, 0.7842], ["O", 0.6583, 0.175, 0.7876], ["O", 0.1811, 0.1659, 0.8995], ["Lu", 0.9094, 0.556, 0.819], ["O", 0.1895, 0.0343, 0.8469], ["Sc", 0.1624, 0.0098, 0.9322], ["O", 0.6736, 0.8375, 0.9599], ["Sc", 0.8314, 0.4865, 0.6979], ["O", 0.8343, 0.0548, 0.7898], ["O", 0.5326, 0.2747, 0.8451], ["O", 0.8286, 0.6533, 0.6729], ["Sc", 0.6667, 0.1593, 0.6983], ["O", 0.8442, 0.8966, 0.8503], ["O", 0.7049, 0.0971, 0.8455], ["Sc", 0.0029, 0.0745, 0.7692], ["O", 0.8589, 0.083, 0.8953], ["O", 0.836, 0.1534, 0.6748], ["O", 0.1231, 0.2733, 0.7848], ["O", 0.8346, 0.1731, 0.9576], ["O", 0.9897, 0.9842, 0.6735], ["Sc", 0.3342, 0.3484, 0.9324], ["O", 0.4929, 0.0028, 0.9559], ["Sc", 0.5295, 0.9983, 0.7635], ["Sc", 0.3391, 0.0016, 0.7022], ["O", 0.335, 0.9999, 0.9088], ["O", 0.8993, 0.4054, 0.8493], ["O", 0.1679, 0.8243, 0.6723], ["O", 0.4963, 0.5067, 0.6732], ["O", 0.3158, 0.6759, 0.958], ["Sc", 0.3304, 0.4814, 0.6992], ["O", 0.3342, 0.6563, 0.6724], ["O", 0.1508, 0.8442, 0.9575], ["O", 0.4937, 0.4992, 0.9576], ["O", 0.517, 0.1323, 0.7292], ["O", 0.0056, 0.0116, 0.9575], ["Sc", 0.3766, 0.8344, 0.9284], ["O", 0.3364, 0.8226, 0.721], ["O", 0.014, 0.2336, 0.8444], ["O", 0.8519, 0.5669, 0.9005], ["O", 0.7457, 0.5692, 0.8446], ["O", 0.8267, 0.3249, 0.7229], ["O", 0.7719, 0.8331, 0.9077], ["Lu", 0.1023, 0.5784, 0.7624], ["Sc", 0.1702, 0.6613, 0.6952], ["Sc", 0.1701, 0.1527, 0.6978], ["O", 0.2828, 0.6273, 0.7878], ["Sc", 0.8313, 0.7297, 0.8784], ["O", 0.0351, 0.8536, 0.9005], ["Sc", 0.872, 0.2272, 0.8105], ["Sc", 0.8358, 0.69, 0.7636], ["Sc", 0.4973, 0.8227, 0.6984], ["Sc", 0.3069, 0.2787, 0.7673], ["Sc", 0.3414, 0.2282, 0.8667]]}, "structure_after_r2scan": {"lattice_angstrom": [[9.567, 5.524, 0.0], [-9.567, 5.524, 0.0], [0.0, 0.0, 44.406]], "sites_fractional": [["Ga", 0.9986, 0.4944, 0.6314], ["Ga", 0.168, 0.8316, 0.6308], ["Ga", 0.9987, 0.9959, 0.6318], ["Ga", 0.1648, 0.3291, 0.6319], ["Ga", 0.3337, 0.6619, 0.6308], ["Ga", 0.3342, 0.1627, 0.6325], ["Ga", 0.4994, 0.4964, 0.6324], ["Ga", 0.6668, 0.8284, 0.6323], ["Ga", 0.4993, 0.9968, 0.6315], ["Ga", 0.6666, 0.3294, 0.632], ["Ga", 0.8323, 0.6623, 0.6312], ["Ga", 0.833, 0.1624, 0.6327], ["N", 0.1663, 0.6627, 0.6174], ["N", 0.3343, 0.9972, 0.6169], ["N", 0.1662, 0.163, 0.6179], ["N", 0.332, 0.4948, 0.6174], ["N", 0.5008, 0.8301, 0.6177], ["N", 0.5001, 0.3303, 0.618], ["N", 0.6661, 0.6631, 0.6174], ["N", 0.8322, 0.9962, 0.6178], ["N", 0.6672, 0.1625, 0.6176], ["N", 0.8335, 0.4968, 0.6172], ["N", 0.9997, 0.8301, 0.6175], ["N", 0.9984, 0.3281, 0.6175], ["Ga", 0.1665, 0.6661, 0.5734], ["Ga", 0.3338, 0.0001, 0.5733], ["Ga", 0.1668, 0.1663, 0.5737], ["Ga", 0.3332, 0.499, 0.5734], ["Ga", 0.5005, 0.8333, 0.5735], ["Ga", 0.5, 0.333, 0.5738], ["Ga", 0.6665, 0.6663, 0.5735], ["Ga", 0.8331, 0.9997, 0.5737], ["Ga", 0.667, 0.1662, 0.5736], ["Ga", 0.8333, 0.4996, 0.5734], ["Ga", 0.9998, 0.833, 0.5734], ["Ga", 0.9997, 0.3324, 0.5735], ["N", 0.0, 0.5, 0.5589], ["N", 0.1667, 0.8333, 0.5589], ["N", 0.0, 0.0, 0.5589], ["N", 0.1667, 0.3333, 0.5589], ["N", 0.3333, 0.6667, 0.5589], ["N", 0.3333, 0.1667, 0.5589], ["N", 0.5, 0.5, 0.5589], ["N", 0.6667, 0.8333, 0.5589], ["N", 0.5, 0.0, 0.5589], ["N", 0.6667, 0.3333, 0.5589], ["N", 0.8333, 0.6667, 0.5589], ["N", 0.8333, 0.1667, 0.5589], ["Ga", 0.0, 0.5, 0.5149], ["Ga", 0.1667, 0.8333, 0.5149], ["Ga", 0.0, 0.0, 0.5149], ["Ga", 0.1667, 0.3333, 0.5149], ["Ga", 0.3333, 0.6667, 0.5149], ["Ga", 0.3333, 0.1667, 0.5149], ["Ga", 0.5, 0.5, 0.5149], ["Ga", 0.6667, 0.8333, 0.5149], ["Ga", 0.5, 0.0, 0.5149], ["Ga", 0.6667, 0.3333, 0.5149], ["Ga", 0.8333, 0.6667, 0.5149], ["Ga", 0.8333, 0.1667, 0.5149], ["N", 0.1667, 0.6667, 0.5004], ["N", 0.3333, 1.0, 0.5004], ["N", 0.1667, 0.1667, 0.5004], ["N", 0.3333, 0.5, 0.5004], ["N", 0.5, 0.8333, 0.5004], ["N", 0.5, 0.3333, 0.5004], ["N", 0.6667, 0.6667, 0.5004], ["N", 0.8333, 1.0, 0.5004], ["N", 0.6667, 0.1667, 0.5004], ["N", 0.8333, 0.5, 0.5004], ["N", 0.0, 0.8333, 0.5004], ["N", 1.0, 0.3333, 0.5004], ["Ga", 0.1667, 0.6667, 0.4564], ["Ga", 0.3333, 1.0, 0.4564], ["Ga", 0.1667, 0.1667, 0.4564], ["Ga", 0.3333, 0.5, 0.4564], ["Ga", 0.5, 0.8333, 0.4564], ["Ga", 0.5, 0.3333, 0.4564], ["Ga", 0.6667, 0.6667, 0.4564], ["Ga", 0.8333, 1.0, 0.4564], ["Ga", 0.6667, 0.1667, 0.4564], ["Ga", 0.8333, 0.5, 0.4564], ["Ga", 0.0, 0.8333, 0.4564], ["Ga", 1.0, 0.3333, 0.4564], ["N", 0.0, 0.5, 0.442], ["N", 0.1667, 0.8333, 0.442], ["N", 0.0, 0.0, 0.442], ["N", 0.1667, 0.3333, 0.442], ["N", 0.3333, 0.6667, 0.442], ["N", 0.3333, 0.1667, 0.442], ["N", 0.5, 0.5, 0.442], ["N", 0.6667, 0.8333, 0.442], ["N", 0.5, 0.0, 0.442], ["N", 0.6667, 0.3333, 0.442], ["N", 0.8333, 0.6667, 0.442], ["N", 0.8333, 0.1667, 0.442], ["Ga", 0.0, 0.5, 0.3979], ["Ga", 0.1667, 0.8333, 0.3979], ["Ga", 0.0, 0.0, 0.3979], ["Ga", 0.1667, 0.3333, 0.3979], ["Ga", 0.3333, 0.6667, 0.3979], ["Ga", 0.3333, 0.1667, 0.3979], ["Ga", 0.5, 0.5, 0.3979], ["Ga", 0.6667, 0.8333, 0.3979], ["Ga", 0.5, 0.0, 0.3979], ["Ga", 0.6667, 0.3333, 0.3979], ["Ga", 0.8333, 0.6667, 0.3979], ["Ga", 0.8333, 0.1667, 0.3979], ["N", 0.1667, 0.6667, 0.3835], ["N", 0.3333, 1.0, 0.3835], ["N", 0.1667, 0.1667, 0.3835], ["N", 0.3333, 0.5, 0.3835], ["N", 0.5, 0.8333, 0.3835], ["N", 0.5, 0.3333, 0.3835], ["N", 0.6667, 0.6667, 0.3835], ["N", 0.8333, 1.0, 0.3835], ["N", 0.6667, 0.1667, 0.3835], ["N", 0.8333, 0.5, 0.3835], ["N", 0.0, 0.8333, 0.3835], ["N", 1.0, 0.3333, 0.3835], ["H", 0.3333, 1.0, 0.3605], ["H", 0.1667, 0.1667, 0.3605], ["H", 0.3333, 0.5, 0.3605], ["H", 0.5, 0.8333, 0.3605], ["H", 0.6667, 0.6667, 0.3605], ["H", 0.6667, 0.1667, 0.3605], ["H", 0.8333, 0.5, 0.3605], ["H", 0.0, 0.8333, 0.3605], ["H", 1.0, 0.3333, 0.3605], ["Ga", 0.0016, 0.5079, 0.0011], ["Ga", 0.1673, 0.839, 0.9993], ["Ga", 0.0027, 0.004, 0.9998], ["Ga", 0.1682, 0.3379, 0.0], ["Ga", 0.3344, 0.6722, 0.9998], ["Ga", 0.3348, 0.1709, 0.9994], ["Ga", 0.4992, 0.5032, 0.9998], ["Ga", 0.6673, 0.8372, 0.0014], ["Ga", 0.502, 0.004, 0.9982], ["Ga", 0.6656, 0.3358, 0.0007], ["Ga", 0.8333, 0.6711, 0.9995], ["Ga", 0.834, 0.1712, 0.0002], ["N", 0.1679, 0.6731, 0.0146], ["N", 0.3353, 0.0045, 0.0136], ["N", 0.1688, 0.1711, 0.0141], ["N", 0.3345, 0.5056, 0.0145], ["N", 0.5005, 0.8381, 0.0142], ["N", 0.4995, 0.3366, 0.0143], ["N", 0.6664, 0.6688, 0.0146], ["N", 0.8366, 0.0055, 0.0144], ["N", 0.6666, 0.1684, 0.0145], ["N", 0.8327, 0.5038, 0.0144], ["N", 1.0, 0.8369, 0.0144], ["N", 0.0014, 0.339, 0.0141], ["Ga", 0.1671, 0.6679, 0.0583], ["Ga", 0.3338, 0.0006, 0.0578], ["Ga", 0.1672, 0.1672, 0.0581], ["Ga", 0.3337, 0.501, 0.0582], ["Ga", 0.4997, 0.8342, 0.0581], ["Ga", 0.4997, 0.3336, 0.0582], ["Ga", 0.6667, 0.6665, 0.0583], ["Ga", 0.8342, 0.0009, 0.0583], ["Ga", 0.6662, 0.1662, 0.0582], ["Ga", 0.8331, 0.5006, 0.0583], ["Ga", 1.0, 0.8336, 0.0582], ["Ga", 0.0003, 0.334, 0.0582], ["N", 0.0, 0.5, 0.0729], ["N", 0.1667, 0.8333, 0.0729], ["N", 0.0, 0.0, 0.0729], ["N", 0.1667, 0.3333, 0.0729], ["N", 0.3333, 0.6667, 0.0729], ["N", 0.3333, 0.1667, 0.0729], ["N", 0.5, 0.5, 0.0729], ["N", 0.6667, 0.8333, 0.0729], ["N", 0.5, 0.0, 0.0729], ["N", 0.6667, 0.3333, 0.0729], ["N", 0.8333, 0.6667, 0.0729], ["N", 0.8333, 0.1667, 0.0729], ["Ga", 0.0, 0.5, 0.117], ["Ga", 0.1667, 0.8333, 0.117], ["Ga", 0.0, 0.0, 0.117], ["Ga", 0.1667, 0.3333, 0.117], ["Ga", 0.3333, 0.6667, 0.117], ["Ga", 0.3333, 0.1667, 0.117], ["Ga", 0.5, 0.5, 0.117], ["Ga", 0.6667, 0.8333, 0.117], ["Ga", 0.5, 0.0, 0.117], ["Ga", 0.6667, 0.3333, 0.117], ["Ga", 0.8333, 0.6667, 0.117], ["Ga", 0.8333, 0.1667, 0.117], ["N", 0.1667, 0.6667, 0.1314], ["N", 0.3333, 1.0, 0.1314], ["N", 0.1667, 0.1667, 0.1314], ["N", 0.3333, 0.5, 0.1314], ["N", 0.5, 0.8333, 0.1314], ["N", 0.5, 0.3333, 0.1314], ["N", 0.6667, 0.6667, 0.1314], ["N", 0.8333, 1.0, 0.1314], ["N", 0.6667, 0.1667, 0.1314], ["N", 0.8333, 0.5, 0.1314], ["N", 0.0, 0.8333, 0.1314], ["N", 1.0, 0.3333, 0.1314], ["Ga", 0.1667, 0.6667, 0.1755], ["Ga", 0.3333, 1.0, 0.1755], ["Ga", 0.1667, 0.1667, 0.1755], ["Ga", 0.3333, 0.5, 0.1755], ["Ga", 0.5, 0.8333, 0.1755], ["Ga", 0.5, 0.3333, 0.1755], ["Ga", 0.6667, 0.6667, 0.1755], ["Ga", 0.8333, 1.0, 0.1755], ["Ga", 0.6667, 0.1667, 0.1755], ["Ga", 0.8333, 0.5, 0.1755], ["Ga", 0.0, 0.8333, 0.1755], ["Ga", 1.0, 0.3333, 0.1755], ["N", 0.0, 0.5, 0.1899], ["N", 0.1667, 0.8333, 0.1899], ["N", 0.0, 0.0, 0.1899], ["N", 0.1667, 0.3333, 0.1899], ["N", 0.3333, 0.6667, 0.1899], ["N", 0.3333, 0.1667, 0.1899], ["N", 0.5, 0.5, 0.1899], ["N", 0.6667, 0.8333, 0.1899], ["N", 0.5, 0.0, 0.1899], ["N", 0.6667, 0.3333, 0.1899], ["N", 0.8333, 0.6667, 0.1899], ["N", 0.8333, 0.1667, 0.1899], ["Ga", 0.0, 0.5, 0.2339], ["Ga", 0.1667, 0.8333, 0.2339], ["Ga", 0.0, 0.0, 0.2339], ["Ga", 0.1667, 0.3333, 0.2339], ["Ga", 0.3333, 0.6667, 0.2339], ["Ga", 0.3333, 0.1667, 0.2339], ["Ga", 0.5, 0.5, 0.2339], ["Ga", 0.6667, 0.8333, 0.2339], ["Ga", 0.5, 0.0, 0.2339], ["Ga", 0.6667, 0.3333, 0.2339], ["Ga", 0.8333, 0.6667, 0.2339], ["Ga", 0.8333, 0.1667, 0.2339], ["N", 0.1667, 0.6667, 0.2484], ["N", 0.3333, 1.0, 0.2484], ["N", 0.1667, 0.1667, 0.2484], ["N", 0.3333, 0.5, 0.2484], ["N", 0.5, 0.8333, 0.2484], ["N", 0.5, 0.3333, 0.2484], ["N", 0.6667, 0.6667, 0.2484], ["N", 0.8333, 1.0, 0.2484], ["N", 0.6667, 0.1667, 0.2484], ["N", 0.8333, 0.5, 0.2484], ["N", 0.0, 0.8333, 0.2484], ["N", 1.0, 0.3333, 0.2484], ["H", 0.3333, 1.0, 0.2713], ["H", 0.1667, 0.1667, 0.2713], ["H", 0.3333, 0.5, 0.2713], ["H", 0.5, 0.8333, 0.2713], ["H", 0.6667, 0.6667, 0.2713], ["H", 0.6667, 0.1667, 0.2713], ["H", 0.8333, 0.5, 0.2713], ["H", 0.0, 0.8333, 0.2713], ["H", 1.0, 0.3333, 0.2713], ["O", 0.4997, 0.9943, 0.6737], ["Sc", 0.6682, 0.4275, 0.8823], ["O", 0.1607, 0.4986, 0.7216], ["Sc", 0.6608, 0.6408, 0.7007], ["O", 0.699, 0.2609, 0.9029], ["O", 0.556, 0.8518, 0.7866], ["Sc", 0.8263, 0.9817, 0.7019], ["Sc", 0.836, 0.3412, 0.9387], ["O", 0.002, 0.488, 0.6733], ["Sc", 0.9966, 0.3198, 0.7033], ["Sc", 0.2238, 0.4301, 0.8168], ["O", 0.8306, 0.6742, 0.9578], ["Sc", 0.9986, 0.6893, 0.9329], ["Sc", 0.6564, 0.3301, 0.7585], ["O", 0.9997, 0.5187, 0.9586], ["O", 0.3733, 0.4105, 0.847], ["O", 0.4926, 0.3006, 0.7804], ["Sc", 0.8424, 0.0058, 0.9385], ["Sc", 0.3961, 0.7841, 0.8225], ["Sc", 0.0908, 0.56, 0.8724], ["O", 0.3214, 0.142, 0.6733], ["O", 0.9888, 0.4305, 0.7934], ["O", 0.1634, 0.9882, 0.7187], ["Lu", 0.1626, 0.9207, 0.8028], ["O", 0.2657, 0.5933, 0.849], ["Sc", 0.852, 0.2503, 0.8769], ["O", 0.3975, 0.9297, 0.8508], ["O", 0.3836, 0.9575, 0.7942], ["O", 0.6669, 0.8233, 0.6746], ["Sc", 0.2155, 0.8874, 0.8739], ["O", 0.6854, 0.3247, 0.6727], ["Sc", 0.0218, 0.0884, 0.8679], ["O", 0.4737, 0.3105, 0.9042], ["Sc", 0.4785, 0.6583, 0.7693], ["O", 0.8359, 0.8141, 0.7234], ["O", 0.9287, 0.8766, 0.7883], ["O", 0.0084, 0.657, 0.7206], ["O", 0.7044, 0.5167, 0.7272], ["O", 0.6571, 0.984, 0.7224], ["O", 0.3033, 0.3203, 0.7239], ["O", 0.1602, 0.3239, 0.6741], ["O", 0.0361, 0.7122, 0.7824], ["O", 0.3371, 0.1784, 0.9567], ["O", 0.6642, 0.3197, 0.9595], ["Sc", 0.507, 0.1744, 0.9318], ["Sc", 0.6814, 0.9133, 0.8753], ["Sc", 0.4397, 0.6017, 0.8754], ["O", 0.0015, 0.4021, 0.9055], ["Sc", 0.6633, 0.6736, 0.937], ["O", 0.6146, 0.5885, 0.8924], ["Sc", 0.1734, 0.5076, 0.9354], ["O", 0.1924, 0.0831, 0.7758], ["Lu", 0.5699, 0.4679, 0.8131], ["O", 0.0853, 0.7216, 0.8466], ["O", 0.5639, 0.7671, 0.8419], ["O", 0.1856, 0.3581, 0.9588], ["O", 0.3094, 0.491, 0.9079], ["O", 0.3952, 0.4727, 0.79], ["O", 0.7594, 0.4988, 0.7852], ["O", 0.4943, 0.6541, 0.7233], ["Sc", 0.5387, 0.1098, 0.8284], ["Sc", 0.0048, 0.8254, 0.6987], ["O", 0.5051, 0.8023, 0.9002], ["O", 0.182, 0.6986, 0.9065], ["Sc", 0.7467, 0.8641, 0.8085], ["O", 0.9934, 0.1437, 0.7239], ["O", 0.6621, 0.6758, 0.7848], ["O", 0.6662, 0.181, 0.7879], ["O", 0.1865, 0.1714, 0.8998], ["Lu", 0.9151, 0.5621, 0.8194], ["O", 0.1952, 0.0393, 0.8473], ["Sc", 0.1669, 0.0148, 0.9322], ["O", 0.6815, 0.8425, 0.9603], ["Sc", 0.8325, 0.4893, 0.6982], ["O", 0.8414, 0.0595, 0.7907], ["O", 0.5382, 0.2798, 0.8457], ["O", 0.8294, 0.6555, 0.6732], ["Sc", 0.667, 0.1615, 0.6984], ["O", 0.8507, 0.9036, 0.8506], ["O", 0.7099, 0.103, 0.8457], ["Sc", 0.0081, 0.0787, 0.7693], ["O", 0.8652, 0.0894, 0.8953], ["O", 0.8362, 0.1553, 0.6752], ["O", 0.1284, 0.2761, 0.7857], ["O", 0.8386, 0.1769, 0.9581], ["O", 0.9908, 0.9869, 0.6737], ["Sc", 0.34, 0.3542, 0.9326], ["O", 0.4948, 0.006, 0.9564], ["Sc", 0.5382, 0.0036, 0.7638], ["Sc", 0.3401, 0.0035, 0.7027], ["O", 0.3387, 0.0039, 0.9092], ["O", 0.9025, 0.4125, 0.8501], ["O", 0.1685, 0.8264, 0.6726], ["O", 0.4975, 0.5092, 0.6736], ["O", 0.319, 0.681, 0.9585], ["Sc", 0.3314, 0.4835, 0.6995], ["O", 0.3346, 0.6584, 0.6728], ["O", 0.155, 0.8495, 0.9579], ["O", 0.4999, 0.5049, 0.958], ["O", 0.5195, 0.1341, 0.7298], ["O", 0.0099, 0.0161, 0.9578], ["Sc", 0.3805, 0.8387, 0.9284], ["O", 0.3358, 0.8231, 0.7213], ["O", 0.0211, 0.2437, 0.8449], ["O", 0.8551, 0.5726, 0.9013], ["O", 0.751, 0.5755, 0.8449], ["O", 0.8268, 0.3269, 0.7231], ["O", 0.779, 0.8392, 0.9079], ["Lu", 0.1101, 0.5841, 0.7628], ["Sc", 0.1704, 0.6632, 0.6954], ["Sc", 0.1714, 0.1553, 0.6979], ["O", 0.2895, 0.6328, 0.7883], ["Sc", 0.8378, 0.7358, 0.8783], ["O", 0.0408, 0.8583, 0.901], ["Sc", 0.8769, 0.2327, 0.8106], ["Sc", 0.8405, 0.6939, 0.7636], ["Sc", 0.4976, 0.8242, 0.6988], ["Sc", 0.3117, 0.2843, 0.7677], ["Sc", 0.3472, 0.2342, 0.8671]]}, "definitions": "The barrier for holes is the channel's valence edge less the insulator's, and that for electrons is the insulator's conduction edge less the channel's. By our own rule, the glass's valence edge passes over one filled level for every 20 anions, which in oxides usually puts it 0.2 to 0.7 eV under the highest, and with nitrogen can put it further. Its conduction edge passes over up to as many empty levels that are spread over fewer than ten atoms.", "run_times": ["r²SCAN and HSE06 on the channel's crystal (4 atoms): 11 s on 16 vCPUs (Intel Xeon).", "melt, quench and vibrations of the glass with PET-MAD, 6 runs (105 atoms): 1,965 to 2,564 s each on 4 vCPUs (AMD EPYC).", "r²SCAN relaxation of the glass in the DFT code, 6 runs (105 atoms): 115 to 315 s each on 16 vCPUs (AMD EPYC).", "levels of the glass in the DFT code, once with HSE06 and twice with dielectric-dependent PBE0, 6 runs (105 atoms): 266 to 938 s each on 16 vCPUs (AMD EPYC, Intel Xeon).", "melt and quench of the insulator on the channel with PET-MAD, 10 runs (287 atoms): 831 to 2,193 s each on 16 vCPUs (AMD EPYC, Intel Xeon).", "r²SCAN relaxation of the stack in the DFT code, 10 runs (377 atoms): 356 to 1,057 s each on 16 vCPUs (AMD EPYC, Intel Xeon)."]}